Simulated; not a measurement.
{"formula": "TlAgI3", "space_group": "P2_1/m", "property": "Bader charges", "method": {"name": "r²SCAN+rVV10, with Bader's analysis of the density", "program": "our DFT code", "known_error": "In our tests on over 100 crystals, our DFT code's and VASP's mean charges of an element differed by 0.01 e in the median, and by about 0.3 e at most, in perchlorates, where our DFT code's match a calculation with all the electrons."}, "notes": ["A Bader charge is not an oxidation state: in a salt it's usually smaller, and in an alloy it also counts how the atoms share the space.", "Our own script averages the atoms' charges, and gives any maximum of the density on a bond between two like atoms of a non-metal or metalloid to those atoms.", "Electrons between the atoms, as in an electride, count as an atom's unless the density has a maximum there.", "The values leave out spin–orbit coupling."], "caution": "The crystal's structure or ground state is in some doubt; see the notes after the results.", "structure": {"cell": {"a": 7.514, "b": 5.748, "c": 8.251, "beta": 92.87}, "sites": [["Tl", "2e", 0.1972, 0.25, 0.2298], ["Ag", "2e", 0.3962, 0.25, 0.6559], ["I", "2e", 0.0786, 0.25, 0.8057], ["I", "2e", 0.6412, 0.25, 0.9333], ["I", "2e", 0.6579, 0.25, 0.4237]], "relaxed_in": "r²SCAN+rVV10", "starting_structure": "a calculated one from the Alexandria database"}, "values": {"mean_charges_e": {"Tl": 0.62, "Ag": 0.36, "I": -0.33}, "mean_basin_volumes_Å3": {"Tl": 33.1, "Ag": 20.7, "I": 41.3}}, "ground_state": {"method": "r²SCAN+rVV10", "program": "our DFT code", "energy_above_hull_meV_per_atom": 86, "magnetic_order": "none"}, "notes_on_the_results": {"notes": ["The remaining notes are on the crystal's structure and ground state.", "The crystal's relaxation began in space group P2_1 with 10 atoms in the primitive cell, and ended within 0.03 Å of the higher symmetry of space group P2_1/m.", "Started from a learned potential's guess instead, DFT relaxes the crystal into another form, with space group P2_1/m and 36.40 Å³ per atom, which is 32 meV per atom lower.", "Another structure of this formula, one built by analogy in space group R3c, lies 33 meV per atom below the crystal.", "In our runs, under 1% of the halogen-rich crystals that began from a measured structure were metals without moments. So the real crystal may distort, split its valences or take moments, and have a gap, though HSE06 seldom opened one in such a metal's own structure."]}, "run_times": {"this_property": ["Our DFT code, r²SCAN+rVV10 single point with Bader charges (10 atoms, 252 k-points): 25 s on 16 vCPUs (Intel Xeon)."]}}